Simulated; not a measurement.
{"material": "amorphous Si₇₉Al₂₁ oxynitride with 21% N", "nominal_atomic_percent": {"Al": 7.74, "N": 13.26, "O": 49.9, "Si": 29.1}, "how_its_cells_were_made": "The learned potential PET-MAD-S 1.6 cooled 6 melts of about 100 atoms (starting temperature 3900 to 4400 K) at 86 to 96 K/ps, with its pressure corrected to DFT's, to 45% of their starting temperature, and then to 300 K in a few ps. VASP, in r²SCAN+rVV10 without spin, then relaxed each glass's atoms and volume at 0 K. Springs kept the hot anions from pairing. So fast a quench leaves more disorder than a real glass has, and the composition may really crystallise or unmix.", "cells": 6, "density": {"method": "The volume that VASP's r²SCAN+rVV10 gave after the learned potential's quench.", "known_error": "It was 4% from the measured density (root mean square) in 45 oxide glasses and dense films.", "g_per_cm3": 2.67}, "thermal_conductivity": {"method": "Calculated by the harmonic theory of Allen and Feldman, in r²SCAN+rVV10 without spin, by our plane-wave PAW DFT code. That relaxed each cell's atoms again at its volume, to 0.003 eV/Å, and found its force constants by perturbation theory, at 500 eV and Γ. They were interpolated to 4×4×4 wavevectors, with the long-ranged forces of the Born charges. A mode's diffusivity sums its couplings to the others by the heat flux, and we gave that sum's delta function a Gaussian's standard deviation of 1.5 to 1.7 meV, which is four spacings of the lower half of the modes. The modes have Bose–Einstein statistics, and the structure is frozen at every temperature. Anharmonicity, the long free paths of sound waves, any electrons' heat and a film's interfaces are left out.", "known_error": "It usually reads low, and it failed its check on films. For about 55 bulk oxide glasses at room temperature, it gave a median 0.8 of the measured value, and 0.65 to 1.1 for eight in ten. About a quarter of those were measured as diffusivities, which we multiplied by our own heat capacities. For 19 oxide and nitride films the median was 0.8 too, but that range was 0.5 to 1.6, and it predicted the changes between one laboratory's films no better than assuming none. In–Zn and In–Ga–Zn oxides read 0.45 to 0.75, and no oxide of Hf or Zr could be checked. Other temperatures are nearly unchecked, and the cold values can be much lower still, as Si₃N₄'s was at 100 K.", "numerical_tests": "In tests on three to fourteen oxide cells each, other k-points, a higher cutoff or HSE06 moved the value at 300 K by under 2%. Twice the atoms moved Al₂O₃'s by 2%, and SiO₂'s by −1 ± 8%. VASP's force constants, with our own sum, agreed within 3% in two cells.", "at_300_k_w_per_m_k": 1.06, "its_standard_error_over_the_cells": 0.02, "by_cell_at_300_k_w_per_m_k": {"1": 1.0, "2": 1.1, "3": 1.1, "4": 1.02, "5": 1.07, "6": 1.04}, "thermal_diffusivity_at_300_k_mm2_per_s": 0.541, "by_temperature_w_per_m_k": {"100 K": 0.457, "150 K": 0.681, "200 K": 0.845, "250 K": 0.965, "300 K": 1.06, "400 K": 1.18, "500 K": 1.26, "600 K": 1.31}}, "minimum_thermal_conductivity": {"method": "Cahill and Pohl's formula, for comparison, with the speeds of sound from Voigt's averages of VASP's r²SCAN+rVV10 elastic constants. For those a learned potential proposed how the ions follow a strain.", "known_error": "For about 75 oxides and nitrides, the value at 300 K was a median 1.0 times the measured one, and 0.7 to 1.6 for eight in ten. Such cells' Young's moduli average about a fifth under the measured ones, so the speeds are probably a tenth low.", "longitudinal_and_transverse_speeds_km_per_s": [7.28, 4.29], "at_300_k_w_per_m_k": 1.3, "at_high_temperature_w_per_m_k": 1.6}, "thermodynamics": {"method": "Our harmonic sums over the same r²SCAN+rVV10 modes of our DFT code, at constant volume.", "known_error": "They weren't checked against measurements. They leave out anharmonicity, expansion, the glass transition and the configurational entropy.", "heat_capacity_j_per_g_k": {"100 K": 0.229, "150 K": 0.385, "200 K": 0.521, "250 K": 0.636, "300 K": 0.733, "400 K": 0.878, "500 K": 0.975, "600 K": 1.04}, "vibrational_entropy_at_300_k_j_per_k_and_mole_of_atoms": 12.7, "zero_point_energy_mev_per_atom": 104.0}, "vibrations": {"method": "Our sums over the same harmonic r²SCAN+rVV10 modes and Allen–Feldman diffusivities of our DFT code, with the cells pooled. A participation ratio is 1 where all atoms share a mode's energy equally.", "known_error": "They weren't checked against measurements. In four cells of various glasses, VASP's wavenumbers agreed within about 5 cm⁻¹ (root mean square). So small a cell describes the lowest band poorly, and overstates a localised mode's participation ratio.", "columns": ["per cent of the modes", "their mean diffusivity in mm²/s", "per cent of the conductivity at 300 K", "their mean participation ratio at Γ", "per cent of the infrared intensity at Γ, by the Born charges of every cell"], "by_wavenumber_per_cm": {"0 to 100": [3.2, 1.157, 11.6, 0.36, 0.2], "100 to 200": [10.7, 0.766, 24.6, 0.5, 0.6], "200 to 300": [12.9, 0.633, 22.8, 0.47, 1.9], "300 to 400": [13.5, 0.528, 17.8, 0.48, 5.2], "400 to 500": [11.4, 0.39, 9.7, 0.46, 8.3], "500 to 600": [7.4, 0.343, 4.6, 0.39, 5.4], "600 to 700": [6.6, 0.327, 3.2, 0.33, 5.2], "700 to 800": [8.3, 0.283, 2.8, 0.32, 9.6], "800 to 900": [6.3, 0.173, 1.0, 0.21, 13.1], "900 to 1000": [5.4, 0.143, 0.5, 0.13, 17.7], "1000 to 1100": [7.4, 0.215, 0.8, 0.19, 19.9], "1100 to 1200": [5.3, 0.279, 0.6, 0.16, 10.1], "1200 to 1300": [1.3, 0.161, 0.1, 0.05, 2.3], "1300 to 1400": [0.2, 0.046, 0.0, 0.02, 0.6]}}, "dielectric_response": {"method": "Perturbation theory in r²SCAN+rVV10 by our DFT code, on a shifted 2×2×2 mesh, with the ions' part from the harmonic modes at Γ. One soft mode can dominate that part in a cell, so these are medians over every cell.", "known_error": "These weren't themselves checked against measurements. In 356 oxide cells both constants were a median 2% above those of a method in VASP, whose static constant erred by about 25% against measured oxides. That one was 1.6 to 1.8 times too high for five of nine films with much La or Zr, and only 0.4 to 0.6 of the four highest measured constants, those of Nb₂O₅, SrTa₂O₆, LaLuO₃ and a bismuth borate.", "electronic_dielectric_constant": 2.68, "static_dielectric_constant": 5.92, "mean_born_charges_e": {"Al": 2.72, "N": -2.06, "O": -1.75, "Si": 3.22}}, "run_times": ["r²SCAN+rVV10 relaxation, perturbation theory with a field and Allen–Feldman sums in our DFT code, 6 runs (95 to 103 atoms): 264 to 454 s each on 16 vCPUs (AMD EPYC)."]}